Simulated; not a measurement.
{"formula": "Bi2Ge2O7", "space_group": "C2/m", "property": "pair of antisites", "of": {"defect": "Bi and Ge on each other's sites", "charge": 0}, "method": {"name": "r²SCAN supercell, relaxed in a fixed cell", "program": "dft", "known_error": "It wasn't checked against measurement; in our tests larger cells changed it by up to 0.52 eV, and may change it by more where the two atoms aren't neighbours or leave their sites."}, "notes": ["Only the neutral defect was calculated, though in a crystal with a gap a charged one may cost less.", "The values leave out spin–orbit coupling.", "The remaining notes are on the crystal's structure and ground state.", "With spin–orbit coupling a gap in r²SCAN is usually too narrow, so it needn't be nearer the real one than the gap without."], "caution": "The crystal's structure or ground state is in some doubt; see the notes after the results.", "values": {"energy_to_exchange_two_nearby_atoms_eV": null}, "structure": {"cell": {"a": 7.324, "b": 9.102, "c": 4.935, "beta": 99.45}, "sites": [["Bi", "4g", 0, 0.2992, 0], ["Ge", "4i", 0.2296, 0, 0.4336], ["O", "2c", 0, 0, 0.5], ["O", "4i", 0.3816, 0, 0.7513], ["O", "8j", 0.2614, 0.1588, 0.2494]], "relaxed_in": "r²SCAN", "starting_structure": "a calculated one, made by putting other elements into a structure from the Materials Project or the Crystallography Open Database and relaxing it with the learned potential PET-OMat"}, "ground_state": {"method": "r²SCAN", "program": "dft", "energy_above_hull_meV_per_atom": 48, "magnetic_order": "none"}, "notes_on_the_results": {"notes": ["Its energy isn't settled. Of the 31 atoms over 5.0 Å away, it moves 3 by more than the 0.5 Å that is allowed. The largest such move is O's 0.92 Å, so the supercell may be too small for it, or the crystal unstable. The crystal itself has a lower form, into which the defect lets it relax. With both atoms back on their own sites, the supercell of 88 atoms relaxes to 4 meV per atom under the crystal, or 0.38 eV in all. There O has moved furthest, by 0.64 Å, and to within 0.1 Å the space group is P2/c. In a supercell of 88 atoms that repeats every 11.3 Å, the calculation gave 1.40 eV for the exchange of Bi–Ge (3.69 Å). The swap is set against the supercell relaxed without it, which lies 0.38 eV under the undistorted crystal. A lone swap's energy in this crystal may be very different, so nothing here counts as a value. A learned potential (PET-OMat) finds the crystal itself ready to distort, as DFT does, so DFT started from the undistorted crystal. Other minima weren't looked for, and one may be lower.", "The remaining notes are on the crystal's structure and ground state.", "Learned potentials relaxed some other structures of this formula and put them higher, and DFT didn't calculate them, so one may still be lower.", "Without spin–orbit coupling, a wide gap in r²SCAN of an oxide of Bi is typically within about 10% of the measured edge of absorption."]}, "run_times": {"this_property": ["The learned potential PET-OMat, relaxations of a supercell with an antisite pair (88 atoms, 2 defect positions): 1.8 min on 16 vCPUs (AMD EPYC).", "r²SCAN relaxation in a fixed cell, 3 runs (88 atoms, 4 k-points): from 35 s (7 steps) to 74 s (17 steps) on 16 vCPUs (AMD EPYC), summing to 2.9 min.", "r²SCAN single point, 6 runs (88 atoms): from 29 s (4 k-points, spin-polarised) to 54 s (18 k-points) on 16 vCPUs (AMD EPYC), summing to 4.2 min.", "r²SCAN single point, 2 runs (11 atoms): 6 s (32 k-points) and 12 s (144 k-points) on 4 vCPUs (AMD EPYC).", "Together these used 2.4 vCPU-hours.", "Its runs, timed or not, include those on the perfect crystal."]}}